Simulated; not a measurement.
{"formula": "Na2PdCl4", "space_group": "P4/ncc", "property": "shifts of the vibrations at Γ with pressure", "method": {"name": "harmonic modes at Γ, from force constants by perturbation theory in r²SCAN, in cells with 2% less and more volume, with the shape and atoms relaxed", "program": "Our DFT code, with our own scripts for the modes and their slopes", "known_error": "In our tests on 14 insulators without moments, half of 62 measured slopes, all under 10 cm⁻¹ per GPa, were met within 0.4, and nine in ten within 1.1."}, "notes": ["A Grüneisen parameter is −d ln ν/d ln V, and a slope is that times the frequency over the bulk modulus, both at zero pressure and 0 K.", "Under 50 cm⁻¹ neither a Grüneisen parameter nor a slope counts as a value, since a small error in the forces can change them much.", "In our tests, two codes' Grüneisen parameters differed by up to 0.15 for lines above 170 cm⁻¹, and mostly by up to 0.4 for those from 90 to 150, and none under 90 was compared. For a line near 90 cm⁻¹ that pressure softens fast, they were −5.9 and −4.4.", "Polar modes are taken at their transverse frequencies.", "The remaining notes are on the crystal's structure and ground state.", "In our tests on compounds of Rh, Ir, Pd, Pt or Au with oxygen or a halogen, the gap in r²SCAN was typically 30 to 50% narrower than HSE06's, which may itself be too wide."], "caution": "The crystal's structure or ground state is in some doubt; see the notes after the results.", "structure": {"origin_choice": 2, "cell": {"a": 9.597, "c": 7.437}, "sites": [["Na", "8f", 0.0571, 0.9429, 0.25], ["Pd", "4c", 0.25, 0.25, 0.0663], ["Cl", "16g", 0.0144, 0.1947, 0.0707]], "relaxed_in": "r²SCAN", "starting_structure": "a measured one from the Crystallography Open Database"}, "values": {"highest_mode_slope_cm-1_per_GPa": 4.9, "highest_mode_gruneisen_parameter": 0.3, "least_gruneisen_parameter_of_modes_from_50_cm-1": 0.22, "modes": [{"frequency_cm-1": 46, "symmetry": "Eu", "allowed_in": "infrared", "gruneisen_parameter": null, "slope_cm-1_per_GPa": null, "kinetic_energy_and_motion": "Cl 70%, Na 20%; turns PdCl₄ groups"}, {"frequency_cm-1": 46, "symmetry": "A1u", "allowed_in": "neither Raman nor infrared", "gruneisen_parameter": null, "slope_cm-1_per_GPa": null, "kinetic_energy_and_motion": "Cl 55%, Na 39%"}, {"frequency_cm-1": 49, "symmetry": "A1g", "allowed_in": "Raman", "gruneisen_parameter": null, "slope_cm-1_per_GPa": null, "kinetic_energy_and_motion": "Cl 48%, Pd 33%, Na 19%; shifts PdCl₄ groups"}, {"frequency_cm-1": 49, "symmetry": "Eg", "allowed_in": "Raman", "gruneisen_parameter": null, "slope_cm-1_per_GPa": null, "kinetic_energy_and_motion": "Cl 52%, Pd 34%; shifts PdCl₄ groups"}, {"frequency_cm-1": 54, "symmetry": "A2g", "allowed_in": "neither Raman nor infrared", "gruneisen_parameter": 0.4, "slope_cm-1_per_GPa": 1.1, "kinetic_energy_and_motion": "Pd 63%, Cl 25%; shifts PdCl₄ groups"}, {"frequency_cm-1": 59, "symmetry": "Eu", "allowed_in": "infrared", "gruneisen_parameter": 1.9, "slope_cm-1_per_GPa": 5.9, "kinetic_energy_and_motion": "Cl 55%, Pd 39%; shifts PdCl₄ groups"}, {"frequency_cm-1": 69, "symmetry": "Eg", "allowed_in": "Raman", "gruneisen_parameter": 1.4, "slope_cm-1_per_GPa": 5.0, "kinetic_energy_and_motion": "Cl 52%, Pd 46%; shifts PdCl₄ groups"}, {"frequency_cm-1": 74, "symmetry": "A1u", "allowed_in": "neither Raman nor infrared", "gruneisen_parameter": 1.2, "slope_cm-1_per_GPa": 4.5, "kinetic_energy_and_motion": "Pd 78%, Cl 19%; shifts PdCl₄ groups"}, {"frequency_cm-1": 81, "symmetry": "A1g", "allowed_in": "Raman", "gruneisen_parameter": 0.9, "slope_cm-1_per_GPa": 4.0, "kinetic_energy_and_motion": "Cl 39%, Pd 35%, Na 27%"}, {"frequency_cm-1": 81, "symmetry": "Eg", "allowed_in": "Raman", "gruneisen_parameter": 1.4, "slope_cm-1_per_GPa": 5.9, "kinetic_energy_and_motion": "Cl 70%, Pd 18%; turns PdCl₄ groups"}, {"frequency_cm-1": 91, "symmetry": "Eg", "allowed_in": "Raman", "gruneisen_parameter": 0.3, "slope_cm-1_per_GPa": 1.3, "kinetic_energy_and_motion": "Cl 56%, Na 43%"}, {"frequency_cm-1": 97, "symmetry": "B1g", "allowed_in": "Raman", "gruneisen_parameter": 0.6, "slope_cm-1_per_GPa": 2.9, "kinetic_energy_and_motion": "Cl 73%, Na 27%; bends PdCl₄ groups"}, {"frequency_cm-1": 98, "symmetry": "B1u", "allowed_in": "neither Raman nor infrared", "gruneisen_parameter": 0.8, "slope_cm-1_per_GPa": 4.2, "kinetic_energy_and_motion": "Na 59%, Cl 41%"}, {"frequency_cm-1": 107, "symmetry": "A2g", "allowed_in": "neither Raman nor infrared", "gruneisen_parameter": 1.7, "slope_cm-1_per_GPa": 9.3, "kinetic_energy_and_motion": "Cl 70%, Na 23%; turns PdCl₄ groups"}, {"frequency_cm-1": 108, "symmetry": "A2u", "allowed_in": "infrared", "gruneisen_parameter": 2.0, "slope_cm-1_per_GPa": 11.2, "kinetic_energy_and_motion": "Cl 82%; turns PdCl₄ groups"}, {"frequency_cm-1": 109, "symmetry": "B2g", "allowed_in": "Raman", "gruneisen_parameter": 0.5, "slope_cm-1_per_GPa": 2.6, "kinetic_energy_and_motion": "Na 56%, Cl 44%"}, {"frequency_cm-1": 111, "symmetry": "B2u", "allowed_in": "neither Raman nor infrared", "gruneisen_parameter": 0.9, "slope_cm-1_per_GPa": 5.2, "kinetic_energy_and_motion": "Cl 80%, Na 20%; bends PdCl₄ groups"}, {"frequency_cm-1": 114, "symmetry": "Eu", "allowed_in": "infrared", "gruneisen_parameter": 1.4, "slope_cm-1_per_GPa": 8.1, "kinetic_energy_and_motion": "Cl 55%, Na 41%"}, {"frequency_cm-1": 121, "symmetry": "Eu", "allowed_in": "infrared", "gruneisen_parameter": 1.0, "slope_cm-1_per_GPa": 6.4, "kinetic_energy_and_motion": "Na 45%, Cl 44%"}, {"frequency_cm-1": 122, "symmetry": "A2u", "allowed_in": "infrared", "gruneisen_parameter": 0.9, "slope_cm-1_per_GPa": 5.5, "kinetic_energy_and_motion": "Pd 50%, Cl 27%, Na 24%; bends PdCl₄ groups"}, {"frequency_cm-1": 124, "symmetry": "B1u", "allowed_in": "neither Raman nor infrared", "gruneisen_parameter": 1.1, "slope_cm-1_per_GPa": 7.0, "kinetic_energy_and_motion": "Na 56%, Cl 44%"}, {"frequency_cm-1": 129, "symmetry": "B1g", "allowed_in": "Raman", "gruneisen_parameter": 0.8, "slope_cm-1_per_GPa": 5.6, "kinetic_energy_and_motion": "Na 67%, Cl 33%"}, {"frequency_cm-1": 129, "symmetry": "Eg", "allowed_in": "Raman", "gruneisen_parameter": 1.4, "slope_cm-1_per_GPa": 9.0, "kinetic_energy_and_motion": "Na 57%, Cl 35%"}, {"frequency_cm-1": 132, "symmetry": "A2g", "allowed_in": "neither Raman nor infrared", "gruneisen_parameter": 1.1, "slope_cm-1_per_GPa": 7.8, "kinetic_energy_and_motion": "Cl 40%, Na 36%, Pd 24%"}, {"frequency_cm-1": 153, "symmetry": "B2u", "allowed_in": "neither Raman nor infrared", "gruneisen_parameter": 1.7, "slope_cm-1_per_GPa": 13.5, "kinetic_energy_and_motion": "Na 64%, Cl 36%"}, {"frequency_cm-1": 154, "symmetry": "A1g", "allowed_in": "Raman", "gruneisen_parameter": 1.0, "slope_cm-1_per_GPa": 8.2, "kinetic_energy_and_motion": "Cl 69%, Pd 29%; bends PdCl₄ groups"}, {"frequency_cm-1": 157, "symmetry": "Eg", "allowed_in": "Raman", "gruneisen_parameter": 2.0, "slope_cm-1_per_GPa": 16.1, "kinetic_energy_and_motion": "Na 59%, Cl 39%"}, {"frequency_cm-1": 158, "symmetry": "Eu", "allowed_in": "infrared", "gruneisen_parameter": 2.1, "slope_cm-1_per_GPa": 16.9, "kinetic_energy_and_motion": "Na 61%, Cl 37%"}, {"frequency_cm-1": 161, "symmetry": "B1g", "allowed_in": "Raman", "gruneisen_parameter": 2.2, "slope_cm-1_per_GPa": 18.4, "kinetic_energy_and_motion": "Na 71%, Cl 29%"}, {"frequency_cm-1": 162, "symmetry": "A1u", "allowed_in": "neither Raman nor infrared", "gruneisen_parameter": 1.9, "slope_cm-1_per_GPa": 15.5, "kinetic_energy_and_motion": "Na 51%, Cl 47%"}, {"frequency_cm-1": 166, "symmetry": "A1g", "allowed_in": "Raman", "gruneisen_parameter": 1.9, "slope_cm-1_per_GPa": 16.4, "kinetic_energy_and_motion": "Na 52%, Cl 44%"}, {"frequency_cm-1": 169, "symmetry": "B2g", "allowed_in": "Raman", "gruneisen_parameter": 1.9, "slope_cm-1_per_GPa": 16.5, "kinetic_energy_and_motion": "Cl 56%, Na 44%; bends PdCl₄ groups"}, {"frequency_cm-1": 169, "symmetry": "Eg", "allowed_in": "Raman", "gruneisen_parameter": 1.7, "slope_cm-1_per_GPa": 15.3, "kinetic_energy_and_motion": "Na 65%, Cl 35%"}, {"frequency_cm-1": 172, "symmetry": "Eu", "allowed_in": "infrared", "gruneisen_parameter": 1.98, "slope_cm-1_per_GPa": 17.6, "kinetic_energy_and_motion": "Na 71%, Cl 29%"}, {"frequency_cm-1": 174, "symmetry": "A1u", "allowed_in": "neither Raman nor infrared", "gruneisen_parameter": 1.18, "slope_cm-1_per_GPa": 10.7, "kinetic_energy_and_motion": "Cl 79%; bends PdCl₄ groups"}, {"frequency_cm-1": 176, "symmetry": "B1u", "allowed_in": "neither Raman nor infrared", "gruneisen_parameter": 2.26, "slope_cm-1_per_GPa": 20.5, "kinetic_energy_and_motion": "Na 51%, Cl 49%"}, {"frequency_cm-1": 178, "symmetry": "A2u", "allowed_in": "infrared", "gruneisen_parameter": 1.63, "slope_cm-1_per_GPa": 15.0, "kinetic_energy_and_motion": "Na 67%, Cl 27%"}, {"frequency_cm-1": 188, "symmetry": "A2g", "allowed_in": "neither Raman nor infrared", "gruneisen_parameter": 2.09, "slope_cm-1_per_GPa": 20.3, "kinetic_energy_and_motion": "Cl 60%, Na 33%"}, {"frequency_cm-1": 194, "symmetry": "Eu", "allowed_in": "infrared", "gruneisen_parameter": 1.04, "slope_cm-1_per_GPa": 10.4, "kinetic_energy_and_motion": "Cl 85%; bends PdCl₄ groups"}, {"frequency_cm-1": 197, "symmetry": "Eg", "allowed_in": "Raman", "gruneisen_parameter": 1.27, "slope_cm-1_per_GPa": 13.0, "kinetic_energy_and_motion": "Cl 87%; bends PdCl₄ groups"}, {"frequency_cm-1": 199, "symmetry": "A2u", "allowed_in": "infrared", "gruneisen_parameter": 1.88, "slope_cm-1_per_GPa": 19.3, "kinetic_energy_and_motion": "Na 80%, Cl 18%"}, {"frequency_cm-1": 199, "symmetry": "B2u", "allowed_in": "neither Raman nor infrared", "gruneisen_parameter": 0.78, "slope_cm-1_per_GPa": 8.1, "kinetic_energy_and_motion": "Cl 85%; bends PdCl₄ groups"}, {"frequency_cm-1": 203, "symmetry": "B2g", "allowed_in": "Raman", "gruneisen_parameter": 0.91, "slope_cm-1_per_GPa": 9.5, "kinetic_energy_and_motion": "Cl 100%; bends PdCl₄ groups"}, {"frequency_cm-1": 207, "symmetry": "A2g", "allowed_in": "neither Raman nor infrared", "gruneisen_parameter": 1.53, "slope_cm-1_per_GPa": 16.5, "kinetic_energy_and_motion": "Na 95%"}, {"frequency_cm-1": 210, "symmetry": "Eu", "allowed_in": "infrared", "gruneisen_parameter": 1.68, "slope_cm-1_per_GPa": 18.3, "kinetic_energy_and_motion": "Cl 66%, Na 31%; bends PdCl₄ groups"}, {"frequency_cm-1": 215, "symmetry": "Eg", "allowed_in": "Raman", "gruneisen_parameter": 1.77, "slope_cm-1_per_GPa": 19.8, "kinetic_energy_and_motion": "Cl 61%, Na 38%"}, {"frequency_cm-1": 216, "symmetry": "B1u", "allowed_in": "neither Raman nor infrared", "gruneisen_parameter": 1.74, "slope_cm-1_per_GPa": 19.5, "kinetic_energy_and_motion": "Cl 66%, Na 34%; bends PdCl₄ groups"}, {"frequency_cm-1": 226, "symmetry": "B1g", "allowed_in": "Raman", "gruneisen_parameter": 1.79, "slope_cm-1_per_GPa": 21.0, "kinetic_energy_and_motion": "Cl 66%, Na 34%; bends PdCl₄ groups"}, {"frequency_cm-1": 262, "symmetry": "B1g", "allowed_in": "Raman", "gruneisen_parameter": 0.32, "slope_cm-1_per_GPa": 4.3, "kinetic_energy_and_motion": "Cl 99%; stretches Pd–Cl antisymmetrically"}, {"frequency_cm-1": 264, "symmetry": "B2g", "allowed_in": "Raman", "gruneisen_parameter": 0.28, "slope_cm-1_per_GPa": 3.8, "kinetic_energy_and_motion": "Cl 100%; stretches Pd–Cl antisymmetrically"}, {"frequency_cm-1": 264, "symmetry": "B1u", "allowed_in": "neither Raman nor infrared", "gruneisen_parameter": 0.32, "slope_cm-1_per_GPa": 4.4, "kinetic_energy_and_motion": "Cl 100%; stretches Pd–Cl antisymmetrically"}, {"frequency_cm-1": 271, "symmetry": "B2u", "allowed_in": "neither Raman nor infrared", "gruneisen_parameter": 0.31, "slope_cm-1_per_GPa": 4.3, "kinetic_energy_and_motion": "Cl 99%; stretches Pd–Cl antisymmetrically"}, {"frequency_cm-1": 290, "symmetry": "A1u", "allowed_in": "neither Raman nor infrared", "gruneisen_parameter": 0.23, "slope_cm-1_per_GPa": 3.5, "kinetic_energy_and_motion": "Cl 100%; stretches Pd–Cl symmetrically"}, {"frequency_cm-1": 291, "symmetry": "A2g", "allowed_in": "neither Raman nor infrared", "gruneisen_parameter": 0.27, "slope_cm-1_per_GPa": 4.1, "kinetic_energy_and_motion": "Cl 100%; stretches Pd–Cl symmetrically"}, {"frequency_cm-1": 295, "symmetry": "A2u", "allowed_in": "infrared", "gruneisen_parameter": 0.22, "slope_cm-1_per_GPa": 3.4, "kinetic_energy_and_motion": "Cl 98%; stretches Pd–Cl symmetrically"}, {"frequency_cm-1": 297, "symmetry": "A1g", "allowed_in": "Raman", "gruneisen_parameter": 0.28, "slope_cm-1_per_GPa": 4.4, "kinetic_energy_and_motion": "Cl 100%; stretches Pd–Cl symmetrically"}, {"frequency_cm-1": 313, "symmetry": "Eu", "allowed_in": "infrared", "gruneisen_parameter": 0.29, "slope_cm-1_per_GPa": 4.7, "kinetic_energy_and_motion": "Cl 55%, Pd 45%; stretches Pd–Cl antisymmetrically"}, {"frequency_cm-1": 314, "symmetry": "Eg", "allowed_in": "Raman", "gruneisen_parameter": 0.28, "slope_cm-1_per_GPa": 4.6, "kinetic_energy_and_motion": "Cl 56%, Pd 44%; stretches Pd–Cl antisymmetrically"}, {"frequency_cm-1": 319, "symmetry": "Eu", "allowed_in": "infrared", "gruneisen_parameter": 0.31, "slope_cm-1_per_GPa": 5.0, "kinetic_energy_and_motion": "Cl 56%, Pd 43%; stretches Pd–Cl antisymmetrically"}, {"frequency_cm-1": 322, "symmetry": "Eg", "allowed_in": "Raman", "gruneisen_parameter": 0.3, "slope_cm-1_per_GPa": 4.9, "kinetic_energy_and_motion": "Cl 57%, Pd 42%; stretches Pd–Cl antisymmetrically"}], "bulk_modulus_GPa": 19, "percent_change_of_axes_for_1_percent_of_volume": {"a": 0.32, "c": 0.37}}, "ground_state": {"method": "r²SCAN", "program": "our DFT code", "energy_above_hull_meV_per_atom": 0, "magnetic_order": "none"}, "notes_on_the_results": {"notes": ["A separate calculation of its harmonic spectrum, by frozen waves, found no imaginary mode at its own wavevectors.", "The remaining notes are on the crystal's structure and ground state.", "Only estimates put some other structures of this formula higher, so one may still be lower. They rest on stored DFT results in ABINIT's r²SCAN, shifted by a fit to the scale of our DFT code's r²SCAN. Only the shift depends on structures that a learned potential relaxed."]}, "run_times": {"this_property": ["Our DFT code, r²SCAN relaxation in a fixed cell, 5 runs (28 atoms, 54 k-points): from 11 s (1 step) to 24 s (5 steps) on 16 vCPUs (AMD EPYC), summing to 82 s.", "Our DFT code, r²SCAN DFPT Γ-point phonons with their ground state, 4 runs (28 atoms): from 2.8 min (54 k-points) to 7.7 min (128 k-points) on 16 vCPUs (Intel Xeon), summing to 24 min.", "Together these used 6.7 vCPU-hours."]}}